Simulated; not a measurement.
{"series": "The ions of MoMeX, in the gas", "what_changes": "the ligand X", "about": "These values are gathered from the members' own records, and the series may have further members that aren't given here. A pair of members is compared in the methods that have both. The methods disagree on it if two put it in opposite orders, each by more than any stated margin, and it's otherwise too close to tell if one is within that margin. Signs are counted likewise. A percentage is null where the mean size is within the margin. Agreement between methods doesn't show that they're right.", "quantities": [{"quantity": "the vertical ionisation energy, in eV", "methods_and_checks": ["Single points in PySCF, in a triple-zeta basis with diffuse functions (quadruple zeta for CCSD(T)), on ωB97X-D3(BJ) structures, with a shared spin–orbit shift and, unless the value is vertical, zero-point energy. A member may never have been made. The check that follows covers only the members that are marked as within it. On 24 measured vertical ionisation energies of transition metals' compounds (d⁰ and d¹⁰ halides and oxides, metallocenes and two carbonyls), ωB97M-V is off by a mean of 0.22 eV (2.3%), which passes the limit of 5% that was set beforehand, as do its trends."], "members": [{"member": "MoCpMe (X = Cp)", "ωB97M-V": 6.39, "PBE0-D3(BJ)": 6.27, "r²SCAN-D4": 6.27, "B2GP-PLYP-D3(BJ)": 6.39, "CCSD(T)": 6.44}, {"member": "MoMe2 (X = Me)", "ωB97M-V": 7.38, "PBE0-D3(BJ)": 7.49, "r²SCAN-D4": 7.61, "B2GP-PLYP-D3(BJ)": 7.46, "CCSD(T)": 7.55}, {"member": "MoMeF (X = F)", "ωB97M-V": 8.04, "PBE0-D3(BJ)": 8.16, "r²SCAN-D4": 8.26, "B2GP-PLYP-D3(BJ)": 8.13, "CCSD(T)": 8.21}, {"member": "MoMeCl (X = Cl)", "ωB97M-V": 8.1, "PBE0-D3(BJ)": 8.17, "r²SCAN-D4": 8.24, "B2GP-PLYP-D3(BJ)": 8.16, "CCSD(T)": 8.23}], "agreement": {"margin": 0.05, "all methods": {"on_each_member's_sign": {"agree": 4, "disagree": 0}, "on_each_pair's_order": {"agree": 5, "disagree": 0, "too_close_to_tell": 1}}, "PBE0-D3(BJ) against ωB97M-V": {"on_each_member's_sign": {"agree": 4, "disagree": 0}, "on_each_pair's_order": {"agree": 5, "disagree": 0, "too_close_to_tell": 1}, "mean_difference": 0.045, "mean_absolute_difference_as_percent_of_the_mean_size": 1.4, "mean_absolute_difference_in_changes_between_members_as_percent_of_their_mean_size": 13.1}, "r²SCAN-D4 against ωB97M-V": {"on_each_member's_sign": {"agree": 4, "disagree": 0}, "on_each_pair's_order": {"agree": 5, "disagree": 0, "too_close_to_tell": 1}, "mean_difference": 0.118, "mean_absolute_difference_as_percent_of_the_mean_size": 2.4, "mean_absolute_difference_in_changes_between_members_as_percent_of_their_mean_size": 19.5}, "B2GP-PLYP-D3(BJ) against ωB97M-V": {"on_each_member's_sign": {"agree": 4, "disagree": 0}, "on_each_pair's_order": {"agree": 5, "disagree": 0, "too_close_to_tell": 1}, "mean_difference": 0.0575, "mean_absolute_difference_as_percent_of_the_mean_size": 0.8, "mean_absolute_difference_in_changes_between_members_as_percent_of_their_mean_size": 5.0}, "CCSD(T) against ωB97M-V": {"on_each_member's_sign": {"agree": 4, "disagree": 0}, "on_each_pair's_order": {"agree": 5, "disagree": 0, "too_close_to_tell": 1}, "mean_difference": 0.13, "mean_absolute_difference_as_percent_of_the_mean_size": 1.7, "mean_absolute_difference_in_changes_between_members_as_percent_of_their_mean_size": 6.9}}}, {"quantity": "the adiabatic ionisation energy, in eV", "methods_and_checks": ["Single points in PySCF, in a triple-zeta basis with diffuse functions (quadruple zeta for CCSD(T)), on ωB97X-D3(BJ) structures, with a shared spin–orbit shift and, unless the value is vertical, zero-point energy. A member may never have been made. Each ion has the lowest form that any start reached. Other isomers weren't searched for, and may lie lower. The check that follows covers only the members that are marked as within it. On 23 measured adiabatic ionisation energies of transition metals' compounds (small oxides, carbonyls, Cp compounds and three monofluorides), ωB97M-V is off by a mean of 0.22 eV (2.9%), which passes the limit of 5% that was set beforehand, as do its trends."], "members": [{"member": "MoCpMe (X = Cp)", "ωB97M-V": 6.16, "PBE0-D3(BJ)": 6.06, "r²SCAN-D4": 6.05, "B2GP-PLYP-D3(BJ)": 6.18, "CCSD(T)": 6.24}, {"member": "MoMe2 (X = Me)", "ωB97M-V": 7.31, "PBE0-D3(BJ)": 7.4, "r²SCAN-D4": 7.53, "B2GP-PLYP-D3(BJ)": 7.38, "CCSD(T)": 7.49}, {"member": "MoMeF (X = F)", "ωB97M-V": 7.93, "PBE0-D3(BJ)": 8.03, "r²SCAN-D4": 8.14, "B2GP-PLYP-D3(BJ)": 8.01, "CCSD(T)": 8.11}, {"member": "MoMeCl (X = Cl)", "ωB97M-V": 7.97, "PBE0-D3(BJ)": 8.02, "r²SCAN-D4": 8.08, "B2GP-PLYP-D3(BJ)": 8.01, "CCSD(T)": 8.09}], "agreement": {"margin": 0.05, "all methods": {"on_each_member's_sign": {"agree": 4, "disagree": 0}, "on_each_pair's_order": {"agree": 5, "disagree": 0, "too_close_to_tell": 1}}, "PBE0-D3(BJ) against ωB97M-V": {"on_each_member's_sign": {"agree": 4, "disagree": 0}, "on_each_pair's_order": {"agree": 5, "disagree": 0, "too_close_to_tell": 1}, "mean_difference": 0.035, "mean_absolute_difference_as_percent_of_the_mean_size": 1.2, "mean_absolute_difference_in_changes_between_members_as_percent_of_their_mean_size": 10.6}, "r²SCAN-D4 against ωB97M-V": {"on_each_member's_sign": {"agree": 4, "disagree": 0}, "on_each_pair's_order": {"agree": 5, "disagree": 0, "too_close_to_tell": 1}, "mean_difference": 0.108, "mean_absolute_difference_as_percent_of_the_mean_size": 2.2, "mean_absolute_difference_in_changes_between_members_as_percent_of_their_mean_size": 18.0}, "B2GP-PLYP-D3(BJ) against ωB97M-V": {"on_each_member's_sign": {"agree": 4, "disagree": 0}, "on_each_pair's_order": {"agree": 5, "disagree": 0, "too_close_to_tell": 1}, "mean_difference": 0.0525, "mean_absolute_difference_as_percent_of_the_mean_size": 0.7, "mean_absolute_difference_in_changes_between_members_as_percent_of_their_mean_size": 3.5}, "CCSD(T) against ωB97M-V": {"on_each_member's_sign": {"agree": 4, "disagree": 0}, "on_each_pair's_order": {"agree": 5, "disagree": 0, "too_close_to_tell": 1}, "mean_difference": 0.14, "mean_absolute_difference_as_percent_of_the_mean_size": 1.9, "mean_absolute_difference_in_changes_between_members_as_percent_of_their_mean_size": 6.0}}}, {"quantity": "the adiabatic electron affinity, in eV", "methods_and_checks": ["Single points in PySCF, in a triple-zeta basis with diffuse functions (quadruple zeta for CCSD(T)), on ωB97X-D3(BJ) structures, with a shared spin–orbit shift and, unless the value is vertical, zero-point energy. A member may never have been made. Each ion has the lowest form that any start reached. Other isomers weren't searched for, and may lie lower. The check that follows covers only the members that are marked as within it. On 36 measured adiabatic electron affinities of transition metals' compounds (mostly oxides and carbonyls, with only two halides), ωB97M-V is off by a mean of 0.20 eV (9.8%), which passes the limit of 12% that was set beforehand, as do its trends."], "members": [{"member": "MoCpMe (X = Cp)"}, {"member": "MoMe2 (X = Me)", "note": "The methods disagree on the spin of MoMe2⁻: the quartet is lower in ωB97M-V, by up to 0.02 eV. The relaxed MoMe2⁻ is taken as the sextet in every method.", "ωB97M-V": 0.53, "PBE0-D3(BJ)": 0.47, "B2GP-PLYP-D3(BJ)": 0.48, "CCSD(T)": 0.65}, {"member": "MoMeF (X = F)", "note": "The quartet of MoMeF⁻ lies too close to its sextet to be sure of its spin.", "ωB97M-V": 0.93, "PBE0-D3(BJ)": 0.96, "r²SCAN-D4": 0.88, "B2GP-PLYP-D3(BJ)": 0.95, "CCSD(T)": 1.07}, {"member": "MoMeCl (X = Cl)", "ωB97M-V": 1.48, "PBE0-D3(BJ)": 1.48, "r²SCAN-D4": 1.42, "B2GP-PLYP-D3(BJ)": 1.47, "CCSD(T)": 1.6}]}, {"quantity": "the peak of the total cross section for ionisation by electrons, in Å²", "methods_and_checks": ["The binary-encounter-Bethe (BEB) model, on PySCF's Hartree–Fock orbitals with its threshold moved to DFT's ionisation energy, or on G₀W₀'s levels from ωB97X-D3(BJ). Both have core potentials beyond Ne. On 1 measured peak cross section of a transition metal's compound, BEB on Hartree–Fock's levels is off by 0.30 Å² (2.0%), but that is too few to judge."], "members": [{"member": "MoCpMe (X = Cp)", "BEB on Hartree–Fock's levels": 19.9, "BEB on G₀W₀'s levels": 23.2}, {"member": "MoMe2 (X = Me)", "BEB on Hartree–Fock's levels": 12.1, "BEB on G₀W₀'s levels": 14.1}, {"member": "MoMeF (X = F)", "BEB on Hartree–Fock's levels": 8.97, "BEB on G₀W₀'s levels": 10.5}, {"member": "MoMeCl (X = Cl)", "BEB on Hartree–Fock's levels": 11.6, "BEB on G₀W₀'s levels": 13.4}], "agreement": {"BEB on G₀W₀'s levels against BEB on Hartree–Fock's levels": {"on_each_member's_sign": {"agree": 4, "disagree": 0}, "on_each_pair's_order": {"agree": 6, "disagree": 0}, "mean_difference": 2.16, "mean_absolute_difference_as_percent_of_the_mean_size": 16.4, "mean_absolute_difference_in_changes_between_members_as_percent_of_their_mean_size": 16.6}}}, {"quantity": "the mean static electronic polarisability, in Å³", "methods_and_checks": ["ωB97M-V without its VV10 term, in PySCF, with all electrons in x2c-TZVPPall and diffuse functions. The polarisability is the electronic part alone, from the dipole in small static fields. The check that follows covers only the members that are marked as within it. On 16 measured polarisabilities (of hydrides, halides, three metallocenes and OsO4), ωB97M-V is off by a mean of 0.31 Å³ (3.6%), which passes the limit of 6% that was set beforehand, as do its trends."], "members": [{"member": "MoCpMe (X = Cp)", "ωB97M-V": 16.2}, {"member": "MoMe2 (X = Me)", "ωB97M-V": 12.5}, {"member": "MoMeF (X = F)", "ωB97M-V": 9.39}, {"member": "MoMeCl (X = Cl)", "ωB97M-V": 11.5}]}]}